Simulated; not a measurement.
{"material": "amorphous Co₅₇P₁₆Nb₁₅B₁₂", "nominal_atomic_percent": {"B": 12.0, "Co": 57.0, "Nb": 15.0, "P": 16.0}, "how_its_cells_were_made": "The learned potential PET-OMat-S 1.0 cooled 4 melts of about 100 atoms (starting temperature 3100 to 3400 K) at 84 to 93 K/ps, with its pressure corrected to DFT's, to 45% of their starting temperature, and then to 300 K in a few ps. VASP, in r²SCAN at one k-point, with collinear spin from a ferromagnetic start, then relaxed each glass's atoms and volume at 0 K. So fast a quench leaves more disorder than a real glass has, and the composition may really crystallise or unmix.", "cell": "Number 1 of 4. One cell's values scatter about the glass's.", "atoms_in_the_cell": {"B": 12, "Co": 57, "Nb": 15, "P": 16}, "structure": {"method": "A learned potential's quench, relaxed in r²SCAN by VASP.", "cubic_cell_side_angstrom": 10.402, "positions_angstrom": {"B": [[4.71, 6.02, 8.13], [2.12, 5.47, 0.23], [4.91, 2.06, 1.62], [8.42, 3.5, 4.31], [7.31, 0.65, 5.66], [6.74, 1.49, 7.31], [8.14, 3.8, 10.32], [2.54, 2.84, 8.89], [9.08, 8.25, 2.8], [10.29, 3.78, 7.17], [0.38, 2.7, 1.17], [1.62, 8.27, 2.91]], "Co": [[2.38, 9.91, 3.59], [6.26, 7.31, 8.66], [9.64, 2.78, 2.91], [0.37, 1.72, 6.57], [8.28, 5.69, 4.68], [0.21, 9.62, 9.92], [8.63, 2.36, 1.0], [1.91, 3.46, 0.24], [8.34, 6.62, 7.2], [0.1, 0.79, 1.24], [7.08, 7.82, 2.96], [4.63, 0.65, 3.15], [10.29, 8.27, 7.61], [8.13, 8.98, 5.87], [8.64, 0.56, 7.38], [2.69, 1.1, 5.36], [5.74, 5.76, 3.54], [1.99, 0.96, 10.06], [1.85, 5.14, 4.58], [0.58, 5.9, 6.54], [2.57, 9.14, 9.1], [6.31, 3.33, 0.81], [7.64, 2.19, 9.1], [5.49, 1.16, 8.79], [8.95, 4.44, 8.66], [7.02, 9.76, 9.51], [8.7, 6.37, 2.2], [3.24, 4.79, 9.06], [7.61, 4.28, 2.5], [8.38, 9.48, 1.3], [0.86, 1.65, 4.04], [2.06, 9.11, 1.09], [0.06, 7.81, 1.37], [2.23, 7.54, 4.82], [6.08, 9.57, 4.61], [4.61, 7.45, 5.16], [9.05, 1.49, 4.95], [1.02, 4.55, 8.68], [6.09, 8.25, 0.68], [7.54, 5.64, 0.16], [6.06, 5.75, 6.39], [4.27, 4.47, 5.19], [1.21, 7.14, 9.82], [4.12, 2.5, 10.18], [0.11, 7.09, 3.71], [5.39, 5.11, 9.85], [2.12, 6.5, 2.02], [6.56, 1.01, 0.84], [0.13, 9.65, 2.8], [3.28, 5.77, 6.75], [4.22, 7.89, 7.45], [10.23, 3.76, 5.15], [6.14, 9.94, 7.08], [8.35, 9.95, 3.73], [2.21, 9.29, 6.54], [1.39, 3.81, 2.64], [4.98, 3.17, 3.25]], "Nb": [[5.14, 1.73, 5.57], [4.28, 10.3, 0.57], [2.18, 3.44, 6.62], [3.81, 7.2, 10.22], [3.23, 0.92, 7.84], [4.18, 8.28, 2.66], [5.1, 3.51, 7.81], [7.08, 1.72, 3.36], [10.38, 2.26, 9.06], [10.2, 4.97, 0.7], [0.19, 9.82, 5.2], [8.72, 7.65, 10.01], [3.92, 4.54, 1.47], [8.0, 3.26, 6.58], [2.56, 1.62, 1.99]], "P": [[0.75, 10.36, 7.87], [6.98, 5.14, 8.3], [9.67, 7.43, 5.59], [7.95, 8.71, 7.92], [2.93, 3.02, 4.16], [10.11, 6.21, 8.56], [2.07, 7.41, 7.64], [4.92, 9.31, 8.85], [3.96, 9.64, 5.15], [3.59, 6.07, 3.71], [5.95, 6.23, 1.45], [6.78, 7.42, 5.07], [6.42, 4.0, 4.73], [8.73, 0.57, 10.16], [6.35, 9.77, 2.35], [10.1, 5.02, 3.33]]}}, "density": {"method": "The volume that VASP's r²SCAN gave after the learned potential's quench.", "known_error": "Against 31 measured amorphous metals it was 3% high on average, and its root-mean-square error in a change was 9%.", "g_per_cm3": 7.94}}